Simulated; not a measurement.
{"formula": "Cd3BeSe4", "space_group": "P-43m", "property": "point defect", "of": {"defect": "Se vacancy"}, "method": {"name": "r²SCAN+rVV10 supercell at one k-point, searched from several starting structures in PBEsol, corrected for its size, and set against HSE06's band edges", "program": "VASP 6.6.1, with our DFT code for the band edges and the permittivity, and pydefect 0.10.1 for the correction", "known_error": "Seven anion vacancies' levels were 0.6 eV from measured ones on average; formation energies were 0.5 eV off for Schottky and Frenkel pairs, nearly all in halides, and a like calculation of neutral oxygen vacancies was 0.8 eV off."}, "notes": ["Charges from +2 to −4 were calculated, in a supercell of 48 atoms whose images lie 10.1 Å apart. There, at one mean-value k-point, away from Γ, VASP relaxed 20 defect structures with PBEsol, and then, with r²SCAN+rVV10, the best at each charge that the defect held. A relaxation stops, often at its first step in the second functional, once it is predicted to gain under 4 meV more in the first or 8 meV in the second, and that gain is counted. One that runs out of steps may have up to 50 meV left. The size correction (after Kumagai and Oba) uses a static permittivity of 9.6.", "The remaining notes are on the crystal's structure and ground state.", "The gap in r²SCAN+rVV10 is typically 20 to 30% too narrow, by our tests."], "caution": "Some of these results are doubtful; see the notes after them.", "structure": {"cell": {"a": 5.855}, "sites": [["Cd", "3c", 0, 0.5, 0.5], ["Be", "1a", 0, 0, 0], ["Se", "4e", 0.2238, 0.2238, 0.2238]], "relaxed_in": "r²SCAN+rVV10", "starting_structure": "a calculated one from the Alexandria database"}, "values": {"host_band_gap_eV": 2.12, "stable_charges": [2, 0], "transition_levels": [{"charges": "+2/0", "above_valence_band_eV": 0.74, "below_conduction_band_eV": 1.38}], "formation_energy_with_fermi_level_at_valence_band_top_eV": {"+2": -0.51, "+1": 0.7, "0": 0.97, "-1": 3.67, "-2": 6.02}, "formation_energy_with_fermi_level_in_mid_gap_eV": 0.97, "growth_for_these_energies": {"favours_the_defect": "most", "chemical_potentials_from_elements_at_0_K_eV": {"Se": -1.45}, "in_equilibrium_with": ["the phases into which the crystal would decompose, in its place", "elemental Cd", "solid CdSe from the Materials Project"]}, "opposite_growth": {"chemical_potentials_from_elements_at_0_K_eV": {"Se": 0.0}, "in_equilibrium_with": ["the phases into which the crystal would decompose, in its place", "elemental Se"], "adds_to_formation_energy_eV": 1.45}, "capture_of_a_carrier": {"charge_before": 1, "captures": "hole", "zero_phonon_line_eV": 1.22, "relaxation_energy_eV": 1.2, "mean_phonon_energy_meV": 10, "huang_rhys_factor": 122.2, "classical_barrier_to_nonradiative_capture_eV": 0.0, "emission_peak_if_radiative_eV": null, "emission_width_at_300_K_eV": null}}, "ground_state": {"method": "r²SCAN+rVV10", "program": "our DFT code", "energy_above_hull_meV_per_atom": 37, "magnetic_order": "none"}, "notes_on_the_results": {"notes": ["Aligned by the mean electrostatic potential, HSE06's valence-band top lies 0.27 eV below r²SCAN+rVV10's, and its conduction-band bottom 0.22 eV above r²SCAN+rVV10's, whose gap is 1.63 eV with the supercell's settings. Unless it is said below, a deep level stays put while those edges move, so its depth changes by that edge's shift.", "The level (+2/0) takes more than one electron at once (negative U), and there the charge +1 lies 0.48 eV higher.", "At a charge of +2, its nearest Be (at first 2.27 Å away) moves about 0.65 Å outwards, and its 3 nearest Cd (at first 2.64 Å away) move about 0.55 Å outwards. At a charge of 0, its nearest Be (at first 2.27 Å away) moves about 0.7 Å outwards, and its 3 nearest Cd (at first 2.64 Å away) move about 0.55 Å inwards.", "These energies put the crystal 37 meV per atom above its competing phases of other formulas, so it is taken as level with them, which narrows the chemical potentials' range or fixes them.", "At a charge of +1 the defect can capture a hole from the valence-band top, which frees 1.22 eV. The atoms then move, by 14.9 amu^½ Å in mass-weighted distance, and give 1.20 eV to phonons, so the emission peaks at 0.02 eV. Of that relaxation, 0.09 eV is the correction for the cell's size, mostly for the ions' polarisation beyond it. The motion and its forces are only those within the cell. By the forces that set off that motion, the phonons' mean energy is 10 meV, and so the Huang–Rhys factor is 122. That makes the band 0.26 eV wide at half its height in the cold, and 0.59 eV at 300 K. The two states' parabolas cross 0.00 eV up, which is the classical barrier to capture without light. Any error in HSE06's gap passes into these energies. This capture is at the level (+2/+1), 1.22 eV above the valence-band top and 0.90 eV below the conduction-band bottom. That isn't among the levels above, since the state at a charge of +1 misses being stable by 0.48 eV where it comes nearest. In that state, with one unpaired electron and 39% of the atoms' spin on two Cd, its nearest Be (at first 2.27 Å away) moves about 0.65 Å outwards, and its 3 nearest Cd (at first 2.64 Å away) move by up to 0.3 Å outwards and 0.3 Å inwards. Stiff modes rule the phonons' mean energy, so the Huang–Rhys factor is a lower bound. By these energies so much of what the capture frees goes to phonons that it would hardly give light, so its peak and width are only for information. In our tests in GaN, this method's emission peaks were 0.15 to 0.9 eV too low.", "With the Fermi level at the valence-band top, the formation energy is 9.80 eV at a charge of −3 and 13.39 eV at −4. By these runs those charges are never stable, and in a larger cell the defect may not keep them.", "With the Fermi level less than 0.26 eV above the valence-band top its energy is below zero, so it would form until it had pushed the Fermi level back."]}, "run_times": {"this_property": ["Our DFT code, r²SCAN single point, 2 runs (8 atoms): 6 s (54 k-points) and 11 s (256 k-points) on 4 vCPUs (AMD EPYC).", "Our DFT code, r²SCAN single point with band energies, 2 runs (8 atoms, 54 k-points): 7 s (bands at 6 k-points) and 8 s (bands at 19 k-points) on 4 vCPUs (AMD EPYC).", "Our DFT code, HSE06 single point with band energies (8 atoms, 54 k-points, bands at 1 k-point): 24 s on 16 vCPUs (AMD EPYC).", "Our DFT code, r²SCAN single point with band energies (8 atoms, 5×5×5 k-mesh, bands at 4 k-points): 7 s on 4 vCPUs (AMD EPYC).", "Our DFT code, r²SCAN DFPT Γ-point phonons, permittivity and Born charges with their ground state (8 atoms, 5×5×5 k-mesh, further k-points of its own for the field's response): 39 s on 16 vCPUs (AMD EPYC).", "pydefect, finite-size charge corrections, 24 runs: 2 to 3 s each on 4 vCPUs, summing to 50 s.", "Its runs, timed or not, include those on the perfect crystal, and any on an element, but not those behind its hull of competing phases."]}}